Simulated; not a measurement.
{"formula": "Sr2CaTeO6", "space_group": "P2_1/c", "property": "Seebeck coefficient against doping and temperature", "of": {"carriers": "holes"}, "method": {"name": "Boltzmann equation at a constant relaxation time, on r²SCAN's bands with spin–orbit coupling", "program": "The DFT code and BoltzTraP2 26.3.1", "known_error": "In our only tests with gaps over 1 eV in r²SCAN, on three oxides and TiCoSb, whose gaps reach 2.2 eV, it fell short of all 14 measured coefficients, typically by a third. Our checks add no k-points between the lines that a note describes, so a value can occasionally be off by several times what they show, above all where many bands cross near an edge, as in a supercell."}, "notes": ["Each mass is that of one parabolic band with as many holes and the same conductivity or Seebeck coefficient.", "The values without an axis are for grains of all orientations side by side. In so low a symmetry the axes are the conductivity's principal ones, which are found anew at each doping and temperature.", "While one sign of carrier conducts, the coefficient depends on how the relaxation time changes with energy, and not on its length. The second set of values has scattering in proportion to the density of states, which in doped crystals missed measurements by more, nearly always falling short, and sometimes had the wrong sign.", "Doping only moves the Fermi level in the static crystal's bands, which is crude at 10²¹ per cm³. Phonon drag and polarons are left out, and whether the crystal can be so doped or so heated isn't calculated.", "The remaining notes are on the crystal's structure and ground state.", "The gap in r²SCAN is typically 20 to 30% too narrow, by our tests."], "caution": "Some of these results are doubtful; see the notes after them.", "values": {"net_doping_per_cm3": [1e+18, 1e+19, 1e+20, 1e+21], "seebeck_coefficient_microvolt_per_K": {"300 K": [810, 612, 413, 217], "600 K": [873, 675, 476, 279], "900 K": [916, 718, 519, 322]}, "seebeck_coefficient_with_scattering_by_density_of_states_microvolt_per_K": {"300 K": [758, 559, 363, 182], "600 K": [871, 673, 475, 282], "900 K": [933, 734, 536, 341]}, "seebeck_coefficient_by_axis_microvolt_per_K": {"best conducting": {"300 K": [796, 598, 399, 202], "600 K": [892, 694, 495, 298], "900 K": [927, 729, 530, 332]}, "second": {"300 K": [828, 630, 432, 236], "600 K": [852, 653, 455, 256], "900 K": [898, 699, 501, 304]}, "third": {"300 K": [810, 612, 413, 216], "600 K": [877, 679, 480, 283], "900 K": [923, 724, 526, 329]}}, "conductivity_over_relaxation_time_1e18_per_ohm_m_s": {"300 K": [0.003, 0.03, 0.3, 2.8], "600 K": [0.002, 0.02, 0.2, 1.9], "900 K": [0.0017, 0.017, 0.17, 1.7]}, "conductivity_over_relaxation_time_by_axis_1e18_per_ohm_m_s": {"best conducting": {"300 K": [0.0038, 0.038, 0.38, 3.4], "600 K": [0.0022, 0.022, 0.22, 2.2], "900 K": [0.002, 0.02, 0.2, 2.0]}, "second": {"300 K": [0.0029, 0.029, 0.29, 2.7], "600 K": [0.0022, 0.022, 0.22, 2.1], "900 K": [0.0017, 0.017, 0.17, 1.6]}, "third": {"300 K": [0.0024, 0.024, 0.24, 2.2], "600 K": [0.0016, 0.016, 0.16, 1.5], "900 K": [0.0014, 0.014, 0.14, 1.4]}}, "fermi_level_below_the_valence_band_top_eV": {"300 K": [-0.19, -0.13, -0.07, 0.0], "600 K": [-0.43, -0.31, -0.19, -0.07], "900 K": [-0.68, -0.5, -0.33, -0.14]}, "conductivity_mass_in_electron_masses": {"300 K": [9.3, 9.3, 9.4, 10], "600 K": [14, 14, 14, 15], "900 K": [16, 16, 17, 17]}, "seebeck_mass_in_electron_masses": {"300 K": [12, 12, 12, 11], "600 K": [9.5, 9.5, 9.4, 9.3], "900 K": [8.8, 8.8, 8.8, 8.7]}, "highest_power_factor_over_relaxation_time_1e10_W_per_m_K2_s": {"300 K": 13, "600 K": 15, "900 K": 17}, "doping_at_that_power_factor_per_cm3": {"300 K": 1e+21, "600 K": 1e+21, "900 K": 1e+21}, "seebeck_coefficient_at_that_power_factor_microvolt_per_K": {"300 K": 217, "600 K": 279, "900 K": 322}, "gap_of_these_bands_eV": 4.33}, "structure": {"cell": {"a": 5.795, "b": 5.858, "c": 10.037, "beta": 125.04}, "sites": [["Sr", "4e", 0.258, 0.0362, 0.7499], ["Ca", "2a", 0, 0, 0], ["Te", "2d", 0.5, 0, 0.5], ["O", "4e", 0.1958, 0.0226, 0.2723], ["O", "4e", 0.273, 0.6927, 0.0379], ["O", "4e", 0.3551, 0.2342, 0.0435]], "relaxed_in": "r²SCAN", "starting_structure": "a measured one from the Crystallography Open Database"}, "ground_state": {"method": "r²SCAN", "program": "dft", "energy_above_hull_meV_per_atom": 0, "magnetic_order": "none"}, "notes_on_the_results": {"notes": ["The holes are so heavy that they may hop rather than move in bands, which the calculation assumes.", "The bands have a gap of 4.33 eV, against a gap of 4.33 eV without spin–orbit coupling.", "Within 0.3 eV of their top, the valence bands have maxima at the zone-boundary point k = (0.5, 0, 0) (one valley), at the zone-boundary point k = (0.5, 0.5, −0.5) (one valley, shared by 2 bands, 0.01 eV lower), at the zone-boundary point k = (0, 0.5, 0.5) (one valley, shared by 2 bands, 0.01 eV lower), at the zone-boundary point k = (0, 0, 0.5) (one valley, 0.08 eV lower) and further off at other points. Here k is in the reciprocal axes of the conventional cell. Valleys with a barrier of under 15 meV between them count as one. Where two bands cross, the interpolation can make the crossing look like a valley.", "The sums count the calculated bands' states within 1.2 eV of the band edges, with BoltzTraP2's limit on the Fermi function's argument (fd._FD_XMAX) set to 60. For the second set, our script finds the mean squared velocity at each energy in bins of 0.005 meV, on up to eight randomly shifted k-meshes.", "BoltzTraP2 interpolated the bands from 715 k-points that symmetry leaves distinct, and misses further points near the edges by about 1 meV. The crystal's lattice planes lie up to 8.2 Å apart, so each k-point near a band edge was put on a line of 12 across the zone, at right angles to those planes. As a check, the sums were repeated with lines of half as many, and with a Fourier series that is smoother from one line to the next, each time with other random shifts. That changes the given tables of Seebeck coefficients and conductivities by 3% or less, with a coefficient's size taken as at least 86 μV/K and at most 500.", "The highest power factor is sought among the dopings of 10¹⁷ to 10²¹ per cm³ that give the coefficient the carriers' own sign, and leave the Fermi level within 0.5 eV of the gap. At 300, 600 and 900 K it is still rising at one of those limits."]}, "run_times": {"this_property": ["r²SCAN+SOC single point with band energies, 6 runs (20 atoms, 36 k-points): from 31 s (bands at 35 k-points) to 4.0 min (bands at 166 k-points) on 16 vCPUs, summing to 13 min.", "BoltzTraP2, band interpolation and Boltzmann transport, 3 runs (20 atoms, 18 bands): from 28 s (715 irreducible k-points) to 36 s (424 irreducible k-points) on 4 vCPUs (AMD EPYC), summing to 98 s.", "BoltzTraP2, band interpolation and search for valleys (20 atoms, 18 bands, 225 irreducible k-points): 2 s on 4 vCPUs (AMD EPYC).", "Together these used 3.5 vCPU-hours."]}}